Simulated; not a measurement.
{"formula": "ZnIn3AsSe4", "space_group": "P1", "property": "a calculation that gave no result", "of": {"calculation": "a switching path"}, "method": {"name": "a switching path, for the crystal as relaxed in r²SCAN+rVV10", "program": "The DFT code for the ground state"}, "notes": ["The remaining notes are on the crystal's structure and ground state.", "The gap in r²SCAN+rVV10 is typically 20 to 30% too narrow, by our tests."], "structure": {"cell": {"a": 5.804, "b": 7.1, "c": 7.135, "alpha": 80.23, "beta": 66.01, "gamma": 66.07}, "sites": [["Zn", "1a", 0, 0, 0], ["In", "1a", 0.4169, 0.3847, 0.8057], ["In", "1a", 0.6292, 0.5931, 0.1942], ["In", "1a", 0.823, 0.7948, 0.5971], ["As", "1a", 0.4395, 0.711, 0.9032], ["Se", "1a", 0.0752, 0.2676, 0.1227], ["Se", "1a", 0.2693, 0.462, 0.488], ["Se", "1a", 0.6455, 0.9208, 0.2978], ["Se", "1a", 0.9034, 0.0997, 0.6841]], "relaxed_in": "r²SCAN+rVV10", "starting_structure": "a calculated one from the Materials Project"}, "ground_state": {"method": "r²SCAN+rVV10", "program": "dft", "energy_above_hull_meV_per_atom": 6, "magnetic_order": "none"}, "notes_on_the_results": {"notes": ["The polarisation would be the change from a reference, a non-polar structure halfway to the reversed crystal, and each one that DFT was given couldn't be relaxed, or changed too far as it relaxed. The search found only far references, which take a large shear, or a shift of over 1.2 Å for some atom or 0.56 Å as a root mean square. A real crystal may well not switch by so long a route. Of four far references that were found, DFT was given only the nearest two."]}, "run_times": {"this_calculation": ["The learned potential PET-OMat, screening of polarisation-switching paths (9 atoms, 4 paths): 22 s on 4 vCPUs (AMD EPYC).", "r²SCAN+rVV10 relaxation, 5 runs (9 atoms): from 24 s (48 k-points, 18 steps) to 59 s (210 k-points, 8 steps) on 16 vCPUs, summing to 3.4 min.", "r²SCAN+rVV10 single point, 2 runs (9 atoms, 441 k-points): 31 to 43 s each on 16 vCPUs (Intel Xeon).", "Together these used 75 vCPU-minutes."]}}